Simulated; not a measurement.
{"series": "Ions by the loss of Cl from MCl3(C2H4), in the gas", "what_changes": "the central atom, M", "about": "These values are gathered from the members' own records, and the series may have further members that aren't given here. A pair of members is compared in the methods that have both. The methods disagree on it if two put it in opposite orders, each by more than any stated margin, and it's otherwise too close to tell if one is within that margin. Signs are counted likewise. A percentage is null where the mean size is within the margin. Agreement between methods doesn't show that they're right.", "quantities": [{"quantity": "the threshold at 0 K of dissociative attachment, with the electron on what is lost, in eV", "methods_and_checks": ["A threshold is the least energy that an electron has to bring for the parts at rest, with no barrier or resonance calculated, and a negative one means that the step gives out energy. Single points in PySCF, in a triple-zeta basis with diffuse functions (quadruple zeta for CCSD(T)), on ωB97X-D3(BJ) structures, with a shared spin–orbit shift and, unless the value is vertical, zero-point energy. A member may never have been made. Each ion has the lowest form that any start reached. Other isomers weren't searched for, and may lie lower. Thresholds of attachment aren't checked against measurements."], "members": [{"member": "e⁻ + ScCl3(C2H4) → ScCl2(C2H4) + Cl⁻", "ωB97M-V": 0.93, "PBE0-D3(BJ)": 0.85, "r²SCAN-D4": 0.85, "B2GP-PLYP-D3(BJ)": 1.11, "CCSD(T)": 1.17}, {"member": "e⁻ + YCl3(C2H4) → YCl2(C2H4) + Cl⁻", "ωB97M-V": 1.26, "PBE0-D3(BJ)": 1.11, "r²SCAN-D4": 1.1, "B2GP-PLYP-D3(BJ)": 1.36, "CCSD(T)": 1.39}, {"member": "e⁻ + LaCl3(C2H4) → LaCl2(C2H4) + Cl⁻", "ωB97M-V": 1.24, "PBE0-D3(BJ)": 1.07, "r²SCAN-D4": 1.05, "B2GP-PLYP-D3(BJ)": 1.32, "CCSD(T)": 1.31}, {"member": "e⁻ + AlCl3(C2H4) → AlCl2(C2H4) + Cl⁻", "ωB97M-V": 0.88, "PBE0-D3(BJ)": 0.72, "r²SCAN-D4": 0.69, "B2GP-PLYP-D3(BJ)": 0.9, "CCSD(T)": 0.96}, {"member": "e⁻ + GaCl3(C2H4) → GaCl2(C2H4) + Cl⁻", "ωB97M-V": 0.57, "PBE0-D3(BJ)": 0.45, "r²SCAN-D4": 0.41, "B2GP-PLYP-D3(BJ)": 0.62, "CCSD(T)": 0.63}], "agreement": {"margin": 0.05, "all methods": {"on_each_member's_sign": {"agree": 5, "disagree": 0}, "on_each_pair's_order": {"agree": 8, "disagree": 0, "too_close_to_tell": 2}}, "PBE0-D3(BJ) against ωB97M-V": {"on_each_member's_sign": {"agree": 5, "disagree": 0}, "on_each_pair's_order": {"agree": 8, "disagree": 0, "too_close_to_tell": 2}, "mean_difference": -0.136, "mean_absolute_difference_as_percent_of_the_mean_size": 13.9, "mean_absolute_difference_in_changes_between_members_as_percent_of_their_mean_size": 12.6}, "r²SCAN-D4 against ωB97M-V": {"on_each_member's_sign": {"agree": 5, "disagree": 0}, "on_each_pair's_order": {"agree": 8, "disagree": 0, "too_close_to_tell": 2}, "mean_difference": -0.156, "mean_absolute_difference_as_percent_of_the_mean_size": 16.0, "mean_absolute_difference_in_changes_between_members_as_percent_of_their_mean_size": 14.4}, "B2GP-PLYP-D3(BJ) against ωB97M-V": {"on_each_member's_sign": {"agree": 5, "disagree": 0}, "on_each_pair's_order": {"agree": 8, "disagree": 0, "too_close_to_tell": 2}, "mean_difference": 0.086, "mean_absolute_difference_as_percent_of_the_mean_size": 8.8, "mean_absolute_difference_in_changes_between_members_as_percent_of_their_mean_size": 21.3}, "CCSD(T) against ωB97M-V": {"on_each_member's_sign": {"agree": 5, "disagree": 0}, "on_each_pair's_order": {"agree": 8, "disagree": 0, "too_close_to_tell": 2}, "mean_difference": 0.116, "mean_absolute_difference_as_percent_of_the_mean_size": 11.9, "mean_absolute_difference_in_changes_between_members_as_percent_of_their_mean_size": 24.1}}}, {"quantity": "the threshold at 0 K of dissociative ionisation, in eV", "methods_and_checks": ["A threshold is the least energy that an electron has to bring for the parts at rest, with no barrier or resonance calculated, and a negative one means that the step gives out energy. Single points in PySCF, in a triple-zeta basis with diffuse functions (quadruple zeta for CCSD(T)), on ωB97X-D3(BJ) structures, with a shared spin–orbit shift and, unless the value is vertical, zero-point energy. A member may never have been made. Each ion has the lowest form that any start reached. Other isomers weren't searched for, and may lie lower. The check that follows covers only the members that are marked as within it. On 16 measured thresholds of dissociative ionisation (of halomethanes, three hydrides and three carbonyls), ωB97M-V is off by a mean of 0.25 eV (2.1%), which passes the limit of 3% that was set beforehand, as do its trends."], "members": [{"member": "e⁻ + ScCl3(C2H4) → ScCl2(C2H4)⁺ + Cl + 2 e⁻", "ωB97M-V": 11.64, "PBE0-D3(BJ)": 11.57, "r²SCAN-D4": 11.63, "B2GP-PLYP-D3(BJ)": 11.67, "CCSD(T)": 11.71}, {"member": "e⁻ + YCl3(C2H4) → YCl2(C2H4)⁺ + Cl + 2 e⁻", "ωB97M-V": 11.41, "PBE0-D3(BJ)": 11.31, "r²SCAN-D4": 11.36, "B2GP-PLYP-D3(BJ)": 11.42, "CCSD(T)": 11.44}, {"member": "e⁻ + LaCl3(C2H4) → LaCl2(C2H4)⁺ + Cl + 2 e⁻", "ωB97M-V": 10.92, "PBE0-D3(BJ)": 10.84, "r²SCAN-D4": 10.86, "B2GP-PLYP-D3(BJ)": 10.94, "CCSD(T)": 10.9}, {"member": "e⁻ + AlCl3(C2H4) → AlCl2(C2H4)⁺ + Cl + 2 e⁻", "ωB97M-V": 11.58, "PBE0-D3(BJ)": 11.55, "r²SCAN-D4": 11.6, "B2GP-PLYP-D3(BJ)": 11.54, "CCSD(T)": 11.6}, {"member": "e⁻ + GaCl3(C2H4) → GaCl2(C2H4)⁺ + Cl + 2 e⁻", "ωB97M-V": 11.23, "PBE0-D3(BJ)": 11.19, "r²SCAN-D4": 11.26, "B2GP-PLYP-D3(BJ)": 11.2, "CCSD(T)": 11.26}], "agreement": {"margin": 0.05, "all methods": {"on_each_member's_sign": {"agree": 5, "disagree": 0}, "on_each_pair's_order": {"agree": 9, "disagree": 0, "too_close_to_tell": 1}}, "PBE0-D3(BJ) against ωB97M-V": {"on_each_member's_sign": {"agree": 5, "disagree": 0}, "on_each_pair's_order": {"agree": 9, "disagree": 0, "too_close_to_tell": 1}, "mean_difference": -0.064, "mean_absolute_difference_as_percent_of_the_mean_size": 0.6, "mean_absolute_difference_in_changes_between_members_as_percent_of_their_mean_size": 10.1}, "r²SCAN-D4 against ωB97M-V": {"on_each_member's_sign": {"agree": 5, "disagree": 0}, "on_each_pair's_order": {"agree": 9, "disagree": 0, "too_close_to_tell": 1}, "mean_difference": -0.014, "mean_absolute_difference_as_percent_of_the_mean_size": 0.3, "mean_absolute_difference_in_changes_between_members_as_percent_of_their_mean_size": 14.0}, "B2GP-PLYP-D3(BJ) against ωB97M-V": {"on_each_member's_sign": {"agree": 5, "disagree": 0}, "on_each_pair's_order": {"agree": 10, "disagree": 0}, "mean_difference": -0.002, "mean_absolute_difference_as_percent_of_the_mean_size": 0.2, "mean_absolute_difference_in_changes_between_members_as_percent_of_their_mean_size": 10.6}, "CCSD(T) against ωB97M-V": {"on_each_member's_sign": {"agree": 5, "disagree": 0}, "on_each_pair's_order": {"agree": 10, "disagree": 0}, "mean_difference": 0.026, "mean_absolute_difference_as_percent_of_the_mean_size": 0.3, "mean_absolute_difference_in_changes_between_members_as_percent_of_their_mean_size": 10.6}}}, {"quantity": "the threshold at 0 K of dissociative attachment, with the electron on what remains, in eV", "methods_and_checks": ["A threshold is the least energy that an electron has to bring for the parts at rest, with no barrier or resonance calculated, and a negative one means that the step gives out energy. Single points in PySCF, in a triple-zeta basis with diffuse functions (quadruple zeta for CCSD(T)), on ωB97X-D3(BJ) structures, with a shared spin–orbit shift and, unless the value is vertical, zero-point energy. A member may never have been made. Each ion has the lowest form that any start reached. Other isomers weren't searched for, and may lie lower. Thresholds of attachment aren't checked against measurements."], "members": [{"member": "e⁻ + ScCl3(C2H4) → ScCl2(C2H4)⁻ + Cl", "ωB97M-V": 2.53, "PBE0-D3(BJ)": 2.5, "r²SCAN-D4": 2.6, "B2GP-PLYP-D3(BJ)": 2.66, "CCSD(T)": 2.59}, {"member": "e⁻ + YCl3(C2H4) → YCl2(C2H4)⁻ + Cl", "ωB97M-V": 3.02, "PBE0-D3(BJ)": 2.92, "r²SCAN-D4": 3.0, "B2GP-PLYP-D3(BJ)": 3.09, "CCSD(T)": 3.01}, {"member": "e⁻ + LaCl3(C2H4) → LaCl2(C2H4)⁻ + Cl", "ωB97M-V": 3.14, "PBE0-D3(BJ)": 2.99, "r²SCAN-D4": 3.07, "B2GP-PLYP-D3(BJ)": 3.18, "CCSD(T)": 3.04}, {"member": "e⁻ + AlCl3(C2H4) → AlCl2(C2H4)⁻ + Cl", "ωB97M-V": 2.34, "PBE0-D3(BJ)": 2.26, "r²SCAN-D4": 2.31, "B2GP-PLYP-D3(BJ)": 2.35, "CCSD(T)": 2.29}, {"member": "e⁻ + GaCl3(C2H4) → GaCl2(C2H4)⁻ (as loosely held pieces) + Cl", "note": "GaCl2(C2H4)⁻ has 2 stretched or broken Ga–C bonds (3.94, 4.18 Å). Without the long bonds, its pieces are GaCl2 (Hirshfeld charge -0.92) and C2H4 (Hirshfeld charge -0.08). So this value isn't comparable with an intact ion's.", "ωB97M-V": 1.3, "PBE0-D3(BJ)": 1.39, "r²SCAN-D4": 1.46, "B2GP-PLYP-D3(BJ)": 1.39, "CCSD(T)": 1.33}], "agreement": {"margin": 0.05, "all methods": {"on_each_member's_sign": {"agree": 5, "disagree": 0}, "on_each_pair's_order": {"agree": 9, "disagree": 0, "too_close_to_tell": 1}}, "PBE0-D3(BJ) against ωB97M-V": {"on_each_member's_sign": {"agree": 5, "disagree": 0}, "on_each_pair's_order": {"agree": 10, "disagree": 0}, "mean_difference": -0.054, "mean_absolute_difference_as_percent_of_the_mean_size": 3.6, "mean_absolute_difference_in_changes_between_members_as_percent_of_their_mean_size": 12.6}, "r²SCAN-D4 against ωB97M-V": {"on_each_member's_sign": {"agree": 5, "disagree": 0}, "on_each_pair's_order": {"agree": 10, "disagree": 0}, "mean_difference": 0.022, "mean_absolute_difference_as_percent_of_the_mean_size": 2.8, "mean_absolute_difference_in_changes_between_members_as_percent_of_their_mean_size": 12.8}, "B2GP-PLYP-D3(BJ) against ωB97M-V": {"on_each_member's_sign": {"agree": 5, "disagree": 0}, "on_each_pair's_order": {"agree": 10, "disagree": 0}, "mean_difference": 0.068, "mean_absolute_difference_as_percent_of_the_mean_size": 2.8, "mean_absolute_difference_in_changes_between_members_as_percent_of_their_mean_size": 6.7}, "CCSD(T) against ωB97M-V": {"on_each_member's_sign": {"agree": 5, "disagree": 0}, "on_each_pair's_order": {"agree": 9, "disagree": 0, "too_close_to_tell": 1}, "mean_difference": -0.014, "mean_absolute_difference_as_percent_of_the_mean_size": 2.0, "mean_absolute_difference_in_changes_between_members_as_percent_of_their_mean_size": 9.2}}}]}